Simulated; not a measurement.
{"material": "amorphous SiO₂/largely crystalline HfO₂ with an oxide layer of 75% La and 25% Lu", "family": "dipole layers between amorphous silica and largely crystalline hafnia", "design": {"dopant": "Lu", "codopant": "La", "share": 75}, "added_cations_1e14_per_cm2": {"La": 5.44, "Lu": 1.81}, "method": "Learned potentials made this structure. NEP89 quenched the two films, and PET-MAD relaxed them, and then, with every mass set to 25 u, melted the middle of the stack at 5000 K, held it at 3200 K for 4.5 ps, cooled it to 1400 K in 9 ps and then to 100 K, and relaxed it. r²SCAN at 500 eV (PAW, Γ point, dipole correction) then relaxed it for up to 12 steps, towards 0.12 eV/Å. Atoms tagged 0 stayed where the potentials put them, and those tagged 2 moved as one body. The undoped stacks' and crystalline oxides' values were calculated beforehand in the DFT code, with the same PAW files. A threshold shift is the vacuum step of a blank, which is the same stack with a layer of HfO₂, less this stack's.", "check_against_measurements": "This method missed its check: for six elements, differences between mean shifts were 0.32 V off, where 0.25 was allowed and predicting no change gives 0.44. That supports a large change's direction, and not its size. The other quantities are unchecked. No measured shift was compared for Lu.", "limits": "There is no silicon channel, gate metal or fixed charge, and the layer was put at the interface by hand. The potentials have no explicit long-range electrostatics. PET-MAD's energies favour large dipoles more than r²SCAN's do, so it probably exaggerates differences between layers. The slab's free faces can set its gap. The melt's height is fixed by an assumed volume for each oxide, which the added thickness mostly repeats.", "note": "This is one small glass. Its step scatters from glass to glass by 0.6 to 1.2 V, depending on the layer, so only the mean of many is a prediction. A state's shares are as the DFT code divides it among the atoms, and another division would give other shares.", "zero_of_the_shifts": "The blank only adds HfO₂ to HfO₂, which should shift nothing, yet its vacuum step lies 0.26 ± 0.05 V from that of the stack with no layer, for an unknown cause. So the zero of these shifts is unsure by about that much, and those from the blank were mostly more negative than the measured ones.", "threshold_shift_of_all_cells_V": {"mean": -0.518, "standard_error": 0.065, "cells": 128, "mean_from_the_stack_with_no_layer": -0.254}, "r2SCAN": {"vacuum_step_hafnia_less_silica_eV": -1.39, "slab_gap_eV": 4.255, "highest_filled_state_shares": {"O": 0.84, "Si": 0.02, "Hf": 0.01, "La": 0.02, "Lu": 0.12}, "lowest_empty_state_shares": {"O": 0.41, "Si": 0.0, "Hf": 0.56, "La": 0.03, "Lu": 0.0}, "threshold_shift_V": -0.027, "largest_force_left_eV_per_angstrom": 0.111, "dopants": {"La": {"effective_coordination_number": 5.3, "oxygen_bond_angstrom": 2.42, "share_of_its_oxygens_on_Si": 0.44, "share_of_its_oxygens_on_Hf": 0.52}, "Lu": {"effective_coordination_number": 4.97, "oxygen_bond_angstrom": 2.171, "share_of_its_oxygens_on_Si": 0.8, "share_of_its_oxygens_on_Hf": 0.2}}, "Si_O_Si_bridges": 42, "oxygens_on_one_Si": 12, "O_O_bonds": 0}, "structure_from_the_learned_potentials": {"cell_angstrom": [10.5, 10.5, 30.0], "elements": "O O O O O O Si O O O O O Si Si O O Si O O Si O O Si Si O O O Si O Si Si O O O O O Si O O O Si O O Si Si Si O Si Si Si Si Si O O Si Si O O O O O Si O O Si O O O O O O O Hf O Hf Hf O Hf Hf Hf O Hf O O O O O O O Hf Hf O Hf Hf O O O O Hf O O O Hf O O O O Hf O O O O O Hf O O O Hf Hf Hf O Hf O O O Hf Hf O O O O O O O O O O Hf Hf O O O Hf O O La La La O O O Lu La O O Lu O La O La O O O O", "tags": "11011101000011110100001111110101011001101010001011111001111110011000000121112121222212212121211121221121211211122111211112222122112212222121112211111111111111111111", "positions_angstrom": [[8.169, 4.399, 11.81], [2.756, 9.63, 13.69], [5.738, 10.232, 6.596], [7.995, 6.642, 13.324], [1.223, 6.432, 14.556], [4.774, 1.675, 10.54], [6.43, 6.566, 7.824], [0.212, 6.514, 12.024], [1.25, 0.537, 7.709], [0.655, 1.933, 5.589], [3.642, 8.702, 7.034], [6.142, 5.999, 9.346], [3.138, 9.481, 15.341], [4.922, 6.487, 10.327], [10.076, 1.267, 9.357], [4.938, 0.859, 13.126], [0.728, 7.141, 8.225], [2.242, 1.876, 9.751], [9.621, 7.134, 5.678], [8.644, 1.46, 8.563], [10.139, 5.967, 7.983], [3.02, 0.403, 5.916], [3.519, 4.708, 12.33], [10.148, 1.201, 13.104], [6.849, 0.953, 15.026], [9.371, 2.081, 11.983], [6.419, 9.168, 13.503], [0.768, 5.628, 13.259], [0.461, 9.756, 5.483], [7.217, 7.788, 14.185], [0.999, 1.764, 8.746], [4.085, 5.148, 10.876], [2.16, 6.698, 7.573], [1.006, 7.43, 9.762], [6.729, 2.358, 12.067], [4.944, 6.432, 7.11], [1.363, 0.512, 6.092], [7.945, 2.47, 9.715], [9.466, 10.313, 13.471], [7.773, 0.113, 8.337], [3.526, 0.88, 9.912], [8.379, 9.39, 6.167], [4.074, 3.153, 12.578], [7.14, 9.61, 7.224], [4.124, 10.233, 6.973], [3.674, 7.267, 7.745], [0.145, 1.116, 18.94], [10.28, 2.947, 6.573], [1.224, 7.57, 11.333], [5.839, 0.042, 14.216], [1.982, 10.105, 12.263], [8.095, 2.835, 11.315], [1.905, 4.551, 12.659], [0.056, 8.493, 7.63], [9.87, 8.713, 6.177], [5.173, 2.064, 12.042], [1.265, 1.023, 12.647], [0.849, 9.103, 11.766], [4.684, 10.114, 15.345], [5.195, 6.908, 20.852], [8.69, 1.962, 17.033], [9.252, 5.818, 6.626], [8.962, 2.128, 7.111], [5.489, 7.316, 11.553], [8.336, 5.021, 13.328], [9.746, 4.379, 5.982], [3.961, 7.389, 9.34], [6.796, 8.162, 7.887], [7.65, 5.815, 7.032], [4.055, 0.388, 8.467], [0.745, 3.134, 7.889], [3.087, 10.308, 11.08], [5.204, 6.696, 22.986], [3.523, 6.9, 18.886], [5.207, 0.331, 19.253], [8.524, 5.652, 19.153], [5.203, 2.812, 24.46], [7.072, 8.362, 20.378], [3.453, 4.108, 24.09], [1.894, 10.493, 18.522], [1.704, 2.813, 24.462], [6.954, 9.36, 24.087], [10.454, 0.33, 22.701], [6.953, 2.859, 22.505], [6.849, 4.367, 18.782], [5.206, 8.065, 24.458], [5.203, 0.005, 24.512], [6.709, 1.69, 18.758], [3.451, 2.858, 22.505], [1.658, 5.737, 19.036], [3.453, 9.359, 24.087], [6.765, 9.639, 18.582], [6.951, 4.109, 24.09], [10.375, 2.682, 20.33], [6.869, 6.963, 18.901], [3.49, 1.482, 18.865], [3.453, 0.331, 22.698], [5.208, 1.608, 20.87], [8.701, 6.695, 22.988], [10.457, 8.109, 22.501], [0.883, 8.816, 18.327], [8.737, 4.093, 20.447], [10.454, 9.356, 24.089], [1.725, 2.069, 20.905], [3.454, 5.581, 22.701], [8.877, 9.41, 20.079], [5.266, 9.439, 20.703], [1.703, 6.695, 22.985], [4.088, 5.57, 13.557], [10.276, 6.763, 19.082], [1.745, 3.572, 15.799], [8.704, 8.064, 24.459], [8.703, 0.006, 24.517], [6.971, 3.004, 20.349], [3.242, 4.399, 19.173], [5.189, 5.64, 17.186], [10.454, 2.856, 22.508], [8.585, 0.506, 18.587], [0.112, 8.364, 20.285], [3.541, 2.834, 20.391], [8.092, 8.398, 15.389], [5.204, 1.446, 22.987], [3.454, 8.108, 22.503], [1.703, 5.254, 24.513], [5.203, 5.255, 24.514], [5.097, 5.54, 19.258], [1.703, 1.445, 22.989], [8.705, 2.814, 24.462], [0.46, 4.093, 19.073], [5.227, 4.083, 20.681], [8.7, 5.254, 24.516], [6.952, 5.581, 22.7], [1.74, 6.959, 20.808], [6.957, 8.109, 22.502], [1.703, 8.063, 24.456], [6.956, 0.333, 22.699], [1.704, 0.004, 24.515], [3.53, 8.281, 20.361], [10.452, 4.109, 24.092], [1.398, 5.999, 17.154], [8.613, 1.582, 20.688], [8.561, 6.945, 20.879], [8.705, 1.446, 22.991], [10.451, 5.581, 22.702], [7.649, 4.227, 14.555], [5.704, 7.941, 16.96], [10.242, 7.577, 16.584], [10.071, 3.769, 16.166], [5.868, 7.133, 14.804], [2.686, 7.338, 11.917], [1.872, 9.608, 20.432], [4.322, 7.647, 13.185], [6.498, 3.435, 16.406], [8.893, 5.612, 17.163], [9.937, 4.781, 13.724], [8.821, 0.335, 15.419], [9.251, 9.805, 17.197], [3.227, 5.412, 15.813], [3.398, 7.95, 15.654], [2.755, 2.057, 14.712], [10.267, 1.921, 14.575], [3.815, 9.471, 18.541], [4.452, 3.149, 15.652], [2.218, 10.438, 16.263]]}, "structure_after_r2SCAN": {"cell_angstrom": [10.5, 10.5, 30.0], "elements": "O O O O O O Si O O O O O Si Si O O Si O O Si O O Si Si O O O Si O Si Si O O O O O Si O O O Si O O Si Si Si O Si Si Si Si Si O O Si Si O O O O O Si O O Si O O O O O O O Hf O Hf Hf O Hf Hf Hf O Hf O O O O O O O Hf Hf O Hf Hf O O O O Hf O O O Hf O O O O Hf O O O O O Hf O O O Hf Hf Hf O Hf O O O Hf Hf O O O O O O O O O O Hf Hf O O O Hf O O La La La O O O Lu La O O Lu O La O La O O O O", "tags": "11011101000011110100001111110101011001101010001011111001111110011000000121112121222212212121211121221121211211122111211112222122112212222121112211111111111111111111", "positions_angstrom": [[8.139, 4.495, 11.704], [2.741, 9.695, 13.624], [5.738, 10.232, 6.596], [8.032, 6.707, 13.22], [1.18, 6.42, 14.527], [4.787, 1.711, 10.487], [6.43, 6.566, 7.824], [0.215, 6.546, 11.994], [1.25, 0.537, 7.709], [0.655, 1.933, 5.589], [3.642, 8.702, 7.034], [6.142, 5.999, 9.346], [3.157, 9.51, 15.247], [4.925, 6.494, 10.308], [10.075, 1.261, 9.352], [4.96, 0.903, 13.057], [0.728, 7.141, 8.225], [2.247, 1.887, 9.74], [9.621, 7.134, 5.678], [8.644, 1.46, 8.563], [10.139, 5.967, 7.983], [3.02, 0.403, 5.916], [3.526, 4.735, 12.282], [10.166, 1.282, 12.969], [6.878, 0.974, 14.957], [9.413, 2.232, 11.895], [6.46, 9.235, 13.386], [0.761, 5.635, 13.206], [0.461, 9.756, 5.483], [7.273, 7.871, 14.07], [0.999, 1.764, 8.746], [4.073, 5.167, 10.825], [2.16, 6.698, 7.573], [1.017, 7.432, 9.749], [6.748, 2.425, 12.012], [4.944, 6.432, 7.11], [1.363, 0.512, 6.092], [7.944, 2.512, 9.659], [9.422, 10.411, 13.268], [7.773, 0.113, 8.337], [3.537, 0.901, 9.891], [8.379, 9.39, 6.167], [4.083, 3.184, 12.51], [7.14, 9.61, 7.224], [4.124, 10.233, 6.973], [3.674, 7.267, 7.745], [0.22, 1.135, 18.809], [10.28, 2.947, 6.573], [1.229, 7.599, 11.311], [5.868, 0.079, 14.129], [1.98, 10.136, 12.186], [8.099, 2.923, 11.243], [1.918, 4.575, 12.623], [0.056, 8.493, 7.63], [9.87, 8.713, 6.177], [5.196, 2.111, 11.979], [1.273, 1.068, 12.508], [0.841, 9.132, 11.712], [4.715, 10.113, 15.241], [5.271, 6.928, 20.718], [8.754, 1.967, 16.896], [9.252, 5.818, 6.626], [8.962, 2.128, 7.111], [5.504, 7.33, 11.521], [8.329, 5.082, 13.232], [9.746, 4.379, 5.982], [3.961, 7.389, 9.34], [6.796, 8.162, 7.887], [7.65, 5.815, 7.032], [4.055, 0.388, 8.467], [0.745, 3.134, 7.889], [3.114, 10.309, 11.034], [5.286, 6.727, 22.842], [3.606, 6.926, 18.748], [5.285, 0.349, 19.112], [8.592, 5.677, 19.03], [5.285, 2.843, 24.316], [7.161, 8.39, 20.237], [3.536, 4.139, 23.946], [1.967, 10.519, 18.393], [1.786, 2.843, 24.318], [7.037, 9.39, 23.943], [10.536, 0.36, 22.557], [7.036, 2.889, 22.361], [6.921, 4.396, 18.672], [5.288, 8.095, 24.314], [5.286, 0.035, 24.368], [6.769, 1.719, 18.612], [3.534, 2.888, 22.361], [1.719, 5.758, 18.937], [3.536, 9.389, 23.943], [6.85, 9.661, 18.451], [7.034, 4.139, 23.946], [10.454, 2.692, 20.189], [6.939, 6.992, 18.769], [3.563, 1.499, 18.725], [3.536, 0.361, 22.554], [5.285, 1.621, 20.726], [8.784, 6.725, 22.844], [10.539, 8.14, 22.357], [0.993, 8.819, 18.212], [8.816, 4.102, 20.304], [10.536, 9.387, 23.945], [1.806, 2.085, 20.767], [3.537, 5.612, 22.556], [8.962, 9.431, 19.955], [5.346, 9.464, 20.565], [1.786, 6.725, 22.841], [4.117, 5.613, 13.484], [10.347, 6.79, 18.974], [1.793, 3.571, 15.702], [8.786, 8.094, 24.314], [8.786, 0.036, 24.373], [7.047, 3.02, 20.207], [3.308, 4.426, 19.067], [5.251, 5.637, 17.072], [10.537, 2.887, 22.364], [8.659, 0.525, 18.441], [0.206, 8.404, 20.15], [3.616, 2.845, 20.248], [8.184, 8.506, 15.232], [5.287, 1.476, 22.843], [3.537, 8.138, 22.359], [1.786, 5.285, 24.369], [5.286, 5.285, 24.37], [5.164, 5.552, 19.149], [1.786, 1.475, 22.845], [8.787, 2.844, 24.318], [0.537, 4.112, 18.956], [5.302, 4.09, 20.553], [8.782, 5.285, 24.372], [7.034, 5.611, 22.556], [1.826, 6.993, 20.682], [7.04, 8.14, 22.358], [1.786, 8.094, 24.312], [7.038, 0.363, 22.555], [1.787, 0.034, 24.371], [3.607, 8.31, 20.219], [10.535, 4.139, 23.947], [1.476, 6.005, 17.07], [8.687, 1.602, 20.547], [8.624, 6.963, 20.746], [8.788, 1.476, 22.846], [10.534, 5.611, 22.558], [7.62, 4.3, 14.445], [5.691, 7.963, 16.88], [10.326, 7.575, 16.467], [10.125, 3.778, 16.062], [5.938, 7.219, 14.72], [2.686, 7.379, 11.905], [1.96, 9.647, 20.308], [4.348, 7.697, 13.146], [6.529, 3.441, 16.293], [8.97, 5.639, 17.047], [9.922, 4.782, 13.626], [8.873, 0.331, 15.284], [9.361, 9.824, 17.08], [3.279, 5.386, 15.744], [3.394, 7.974, 15.542], [2.778, 2.068, 14.567], [10.331, 1.936, 14.464], [3.894, 9.486, 18.402], [4.486, 3.146, 15.518], [2.259, 10.476, 16.177]]}, "run_times": ["melt and quench of 2 cells with the learned potential PET-MAD, 64 runs (164 atoms): 2,238 to 6,788 s each on 4 vCPUs (AMD EPYC, Intel Xeon).", "r²SCAN relaxation, 128 runs (164 atoms): 142 to 1,430 s each on 16 vCPUs (AMD EPYC, Intel Xeon).", "HSE06 single point, 4 runs (164 atoms): 454 to 847 s each on 16 vCPUs (AMD EPYC, Intel Xeon)."]}